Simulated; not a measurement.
{"formula": "YPt2Ag", "space_group": "P4/mmm", "property": "electric field gradients and quadrupole couplings", "method": {"name": "r²SCAN", "program": "dft", "known_error": "These runs use's own PAW data, which differ from the ground state's."}, "notes": ["The gradients are for atoms at rest. Vzz is the tensor's principal value of largest size.", "Spin–orbit coupling is left out, which can move the gradients at and beside Pt. In our tests it moved some heavy elements' by next to nothing, and Bi's in Bi₂Se₃ by over half.", "We haven't compared a gradient at Pt with measurement, so the known error doesn't cover it."], "caution": "Some of these results are doubtful; see the notes after them.", "structure": {"cell": {"a": 4.229, "c": 3.997}, "sites": [["Y", "1a", 0, 0, 0], ["Pt", "2e", 0, 0.5, 0.5], ["Ag", "1c", 0.5, 0.5, 0]], "relaxed_in": "r²SCAN", "starting_structure": "a calculated one from the Alexandria database"}, "values": {"sites": {"Y": {"Vzz_1e21_V_per_m2": -4.17, "asymmetry": 0.0}, "Pt": {"Vzz_1e21_V_per_m2": 16.8, "asymmetry": 0.83, "Vzz_axis": "along c"}, "Ag": {"Vzz_1e21_V_per_m2": -7.24, "asymmetry": 0.0}}}, "ground_state": {"method": "r²SCAN", "program": "dft", "energy_above_hull_meV_per_atom": 62, "magnetic_order": "none"}, "notes_on_the_results": {"notes": ["By Löwdin's projections in the DFT code, Pt's d orbitals hold 9.10 electrons, and dxy + dx²−y² − (dxz + dyz)/2 − dz² is −0.02, with z along the axis of Vzz. These counts move charge from anions to cations, so they compare only between sites with like neighbours, and to about 0.03 electron. A positive imbalance makes Vzz more positive, but uneven p orbitals, which aren't counted, often outweigh it.", "The gradient at Pt is what is left of large parts that cancel.", "At Y and Ag, a coarser mesh of k-points may change the gradient by up to a quarter, or by 0.04 × 10²¹ V/m² where it is small.", "Where the asymmetry is near 1, Vzz's sign and axis say little."]}, "run_times": {"this_property": ["r²SCAN single point with electric field gradients (4 atoms, 13,718 k-points): 68 s on 4 vCPUs (Intel Xeon).", "r²SCAN single point with electric field gradients on a coarser k-mesh as a check (4 atoms, 5,488 k-points): 74 s on 4 vCPUs (Intel Xeon).", "r²SCAN single point (4 atoms, 2,816 k-points): 19 s on 4 vCPUs (AMD EPYC).", "Together these used 11 vCPU-minutes."]}}